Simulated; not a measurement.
{"formula": "Fe9Co7", "space_group": "Pm-3m", "property": "surface energy and work function", "of": {"face": "(1 1 0)", "terminations": ["Fe5Co3, with Fe4Co4 at 2.01 Å beneath it as cut", "Fe4Co4, with Fe5Co3 at 2.01 Å beneath it as cut"]}, "method": {"name": "r²SCAN on a slab", "program": "dft", "known_error": "In our r²SCAN tests on four faces of Fe and Ni, work functions were 0.25 to 1.0 eV too low, and Fe's mean surface energy matched measurement; other magnets' are untested."}, "notes": ["The slab was started in the crystal's magnetic order, and no other was tried at the face.", "The surface stress is rough: in our test on one face of a metal, it went from 0.8 to 1.9 N/m with the mesh and the thickness.", "The moments are sizes, for each element's outermost atoms, however deep those lie. Each is within a sphere whose radius is about 0.4 of its atom's shortest bond, so a change in that bond at the face changes the value by that alone.", "The cut breaks 35.1 Fe–Co (2.45 to 2.84 Å), 21.9 Fe–Fe (2.46 to 2.84 Å) and 13.2 Co–Co (2.84 Å) bonds per nm², for the two new faces together.", "The slab's two sides differ, so its energy and stress are their means, and any pair of numbers is in the order of the terminations.", "The slab is bare and stoichiometric. A learned potential (PET-OMat) chose its cut and starting positions, from which r²SCAN relaxed it, with its middle held. A reconstruction may have been missed, and no other thickness was tried.", "The remaining notes are on the crystal's structure and ground state.", "r²SCAN can give a metal moments that are too large, or that the real one lacks, and can choose the wrong order."], "structure": {"cell": {"a": 5.677}, "sites": [["Fe", "1a", 0, 0, 0], ["Fe", "8g", 0.2504, 0.2504, 0.2504], ["Co", "1b", 0.5, 0.5, 0.5], ["Co", "3c", 0, 0.5, 0.5], ["Co", "3d", 0.5, 0, 0]], "relaxed_in": "r²SCAN", "starting_structure": "a calculated one from the Materials Project", "slab": {"atoms": 48, "thickness_A": 12.0, "surface_cell": {"a": 5.68, "b": 8.03, "gamma": 90.0}}}, "values": {"mean_surface_energy_J_per_m2": 2.71, "work_function_eV": [4.93, 4.91], "mean_tensile_surface_stress_averaged_over_directions_N_per_m": 2.4, "outer_atoms_move_out_from_slab_middle_A": [{"Fe": {"least": -0.02, "greatest": 0.1}, "Co": -0.09}, {"Fe": -0.01, "Co": -0.08}], "moment_within_spheres_of_topmost_atoms_μB": [{"Fe": 3.07, "Co": 1.93}, {"Fe": 3.11, "Co": 1.94}], "their_moment_within_spheres_in_the_crystal_μB": [{"Fe": {"least": 2.66, "greatest": 3.04}, "Co": 1.94}, {"Fe": 3.04, "Co": 1.94}]}, "ground_state": {"method": "r²SCAN", "program": "dft", "energy_above_hull_meV_per_atom": 0, "magnetic_order": "ferromagnetic"}, "run_times": {"this_property": ["The learned potential PET-OMat, first guess at the structure, which DFT may not use (16 atoms): 10 s on 4 vCPUs (AMD EPYC).", "The learned potential PET-OMat, screening and relaxations of candidate slabs, 3 runs (at most 96 atoms): from 32 s (1 face) to 73 s (7 faces) on 16 vCPUs (AMD EPYC), summing to 2.3 min.", "r²SCAN relaxation in a fixed cell, 2 runs (spin-polarised, cell with vacuum): 82 s (32 atoms, 49 k-points, 4 steps) and 2.0 min (48 atoms, 35 k-points, 5 steps) on 16 vCPUs.", "r²SCAN single point (48 atoms, 70 k-points, spin-polarised, cell with vacuum): 7 s on one H100 GPU.", "r²SCAN single point, 3 runs (spin-polarised): from 2.2 min (16 atoms, 1,200 k-points) to 3.6 min (16 atoms, 1,190 k-points) on 4 vCPUs (Intel Xeon), summing to 9.2 min.", "r²SCAN relaxation in a fixed cell, 2 runs (64 atoms, 25 k-points, spin-polarised, cell with vacuum): 2.7 min (6 steps) and 5.5 min (5 steps) on 16 vCPUs.", "r²SCAN single point (64 atoms, 49 k-points, spin-polarised, cell with vacuum): 8 s on one H100 GPU.", "r²SCAN single point (16 atoms, 980 k-points, spin-polarised): 2.9 min on 4 vCPUs (AMD EPYC 9R45).", "r²SCAN single point (64 atoms, 49 k-points, spin-polarised, cell with vacuum): 1.9 min on 16 vCPUs (AMD EPYC).", "Together these used 5.0 vCPU-hours and 16 s of an H100.", "These runs were for 4 cuts of its faces together."]}}